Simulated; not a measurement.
{"formula": "Cu2RuCl6", "space_group": "R-3", "property": "magnetic ground state among collinear orders", "method": {"name": "r²SCAN+rVV10", "program": "dft", "known_error": "On oxides and halides that come out as metals without a U in our tests, it told rightly whether a magnet has a net moment or is an antiferromagnet in 25 of 44, and gave moments to 32 of 38 that have no magnetic order. Its competing phases and elements may have used any of our builds. Put on one zero, their energies agreed within 0.13 meV per atom in nine of ten, but about one magnetic run in fifty ended in another state."}, "notes": ["The moments are spins alone, and a site's is that within a sphere whose radius is about 0.4 of its atom's shortest bond. That holds only a third to three quarters of a 4d or 5d ion's spin.", "r²SCAN binds monovalent Cu in halides too weakly against divalent Cu and the metal, by 0.3 to 0.5 eV for each Cu atom in our tests against measurement. So it makes the real CuCl, CuBr and CuI unstable, and halides with less Cu too stable.", "Without a U, r²SCAN+rVV10 can turn an insulating oxide or halide with moments into a metal.", "r²SCAN+rVV10 can give a metal moments that are too large, or that the real one lacks, and can choose the wrong order."], "caution": "Some of these results are doubtful; see the notes after them.", "values": {"magnetic_order": "ferromagnetic", "kind_of_order_is_decided_in_this_method": true, "net_moment_μB_per_formula_unit": 2.0, "magnetisation_T": 0.13, "site_moments_μB": {"Cu": 0.21, "Ru": 0.96, "Cl": 0.06}, "spin_polarisation_at_fermi_level_percent": -100, "whole_band_gap_of_the_insulating_spin_eV": 2.04, "list_of_orders": [{"order": "parallel spins", "energy_meV_per_magnetic_atom": 0}, {"order": "spins opposed in none of the Ru–Ru pairs at 6.14 Å and all at 6.69 Å", "energy_meV_per_magnetic_atom": 6.9}, {"order": "spins opposed in 2/3 of the Ru–Ru pairs at 6.14 Å and 1/3 at 6.69 Å", "energy_meV_per_magnetic_atom": 13.6}, {"order": "spins opposed in 2/3 of the Ru–Ru pairs at 6.14 Å and 2/3 at 6.69 Å", "energy_meV_per_magnetic_atom": 14.8}]}, "structure": {"cell": {"a": 6.137, "c": 17.032}, "sites": [["Cu", "6c", 0, 0, 0.2534], ["Ru", "3a", 0, 0, 0], ["Cl", "18f", -0.0188, 0.3002, 0.9194]], "relaxed_in": "r²SCAN+rVV10", "starting_structure": "a calculated one, made by putting other elements into a structure from the Materials Project or the Crystallography Open Database and relaxing it with the learned potential PET-OMat"}, "ground_state": {"method": "r²SCAN+rVV10", "program": "dft", "energy_above_hull_meV_per_atom": 16}, "notes_on_the_results": {"notes": ["By their coarse meshes of k-points, the list's energies can be several meV off.", "The polarisation is averaged over about 0.1 eV, and is negative since it favours the minority spin.", "This is the lowest state found from 20 collinear starts. The list's distances and energies, per Ru, are from rougher runs with fewer k-points, on the structure relaxed from parallel spins. With the two compared states relaxed and with the full k-points, the best other state lies 8.9 meV per Ru higher. The list leaves out the state without moments, which lies at +201.", "The Ru ions lie on a symmetry axis and, by a rough count from the net moment, may have their d level partly filled. Uniform strains that split it led to no clearly lower state, but no run started from a Jahn–Teller distortion that alternates from ion to ion. So r²SCAN+rVV10 could have missed a gap that needs such a distortion, or an order of the orbitals or charges.", "It is a half-metal, with its gap in the majority spin.", "The ground state leaves out spin–orbit coupling, which is strong on Ru, and can change or remove the moments, and with them the order and any gap."]}}